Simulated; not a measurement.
{"material": "amorphous SiO₂/largely crystalline HfO₂ with an oxide layer of 75% Nb and 25% Ge", "family": "dipole layers between amorphous silica and largely crystalline hafnia", "design": {"dopant": "Ge", "codopant": "Nb", "share": 75}, "added_cations_1e14_per_cm2": {"Ge": 1.81, "Nb": 5.44}, "method": "Learned potentials made this structure. NEP89 quenched the two films, and PET-MAD relaxed them, and then, with every mass set to 25 u, melted the middle of the stack at 5000 K, held it at 3200 K for 4.5 ps, cooled it to 1400 K in 9 ps and then to 100 K, and relaxed it. r²SCAN at 500 eV (PAW, Γ point, dipole correction) then relaxed it for up to 12 steps, towards 0.12 eV/Å. Atoms tagged 0 stayed where the potentials put them, and those tagged 2 moved as one body. The undoped stacks' and crystalline oxides' values were calculated beforehand in the DFT code, with the same PAW files. A threshold shift is the vacuum step of a blank, which is the same stack with a layer of HfO₂, less this stack's.", "check_against_measurements": "This method missed its check: for six elements, differences between mean shifts were 0.32 V off, where 0.25 was allowed and predicting no change gives 0.44. That supports a large change's direction, and not its size. The other quantities are unchecked. No measured shift was compared for Ge. No measured shift was compared for Nb.", "limits": "There is no silicon channel, gate metal or fixed charge, and the layer was put at the interface by hand. The potentials have no explicit long-range electrostatics. PET-MAD's energies favour large dipoles more than r²SCAN's do, so it probably exaggerates differences between layers. The slab's free faces can set its gap. The melt's height is fixed by an assumed volume for each oxide, which the added thickness mostly repeats.", "note": "This is one small glass. Its step scatters from glass to glass by 0.6 to 1.2 V, depending on the layer, so only the mean of many is a prediction. A state's shares are as the DFT code divides it among the atoms, and another division would give other shares.", "zero_of_the_shifts": "The blank only adds HfO₂ to HfO₂, which should shift nothing, yet its vacuum step lies 0.26 ± 0.05 V from that of the stack with no layer, for an unknown cause. So the zero of these shifts is unsure by about that much, and those from the blank were mostly more negative than the measured ones. This layer's mean shift is negative from the blank and positive from the stack with no layer, so the calculation doesn't show which way it moves a threshold.", "threshold_shift_of_all_cells_V": {"mean": -0.16, "standard_error": 0.061, "cells": 126, "mean_from_the_stack_with_no_layer": 0.1}, "r2SCAN": {"vacuum_step_hafnia_less_silica_eV": -1.27, "slab_gap_eV": 3.023, "highest_filled_state_shares": {"Si": 0.0, "O": 0.94, "Hf": 0.05, "Nb": 0.01, "Ge": 0.0}, "lowest_empty_state_shares": {"Si": 0.0, "O": 0.28, "Hf": 0.03, "Nb": 0.68, "Ge": 0.01}, "threshold_shift_V": -0.203, "largest_force_left_eV_per_angstrom": 0.053, "dopants": {"Ge": {"effective_coordination_number": 3.99, "oxygen_bond_angstrom": 1.732, "share_of_its_oxygens_on_Si": 0.43, "share_of_its_oxygens_on_Hf": 0.14}, "Nb": {"effective_coordination_number": 4.27, "oxygen_bond_angstrom": 1.895, "share_of_its_oxygens_on_Si": 0.13, "share_of_its_oxygens_on_Hf": 0.52}}, "Si_O_Si_bridges": 45, "oxygens_on_one_Si": 6, "O_O_bonds": 0}, "structure_from_the_learned_potentials": {"cell_angstrom": [10.5, 10.5, 30.0], "elements": "Si Si O O O O O Si O O Si O O O Si O O O Si O O Si Si O O O O Si O O O O Si O Si O Si O Si O O O O O Si O Si Si Si O O Si Si O O O O O O Si O O O O O Si O Si Si O Si O O O O Hf O Hf Hf Hf O O O O O O Hf Hf Hf O O O Hf Hf Hf O O O O O Hf O O O O Hf Hf O O Hf O Hf O O O Hf Hf O O O Hf Hf O O Hf O Hf Hf O Hf O Hf O O O O O O O O O O O O O Nb Nb O O O O O O Ge Nb O O O O O O Nb O Ge O Nb O O O Nb O", "tags": "000111010100000011001001000110110001111011011111100000000101101100010110222122122112112112122112112122221111222212121212121111222122111111112222111111111111111111111111111", "positions_angstrom": [[7.484, 8.54, 6.408], [7.099, 0.85, 6.396], [1.597, 6.34, 6.066], [5.896, 1.574, 12.189], [5.227, 4.898, 12.354], [9.65, 8.767, 11.776], [4.735, 9.194, 9.074], [3.734, 10.266, 11.224], [6.748, 2.186, 5.53], [8.231, 0.434, 11.634], [2.865, 2.581, 6.533], [6.34, 3.605, 7.641], [8.898, 7.745, 6.454], [1.711, 3.65, 6.096], [1.023, 4.974, 6.707], [5.766, 0.5, 7.296], [2.51, 5.015, 12.358], [7.944, 4.858, 12.012], [5.43, 6.338, 6.171], [4.28, 2.982, 5.893], [7.66, 2.766, 10.509], [6.027, 9.98, 8.547], [9.657, 0.68, 8.227], [9.958, 2.968, 11.608], [5.428, 6.012, 7.786], [2.886, 7.628, 8.022], [1.308, 4.886, 8.309], [3.832, 4.155, 12.001], [1.343, 6.432, 10.572], [9.919, 5.189, 6.515], [6.54, 0.462, 9.736], [8.517, 6.936, 13.669], [6.574, 5.019, 8.423], [10.076, 2.051, 9.021], [5.82, 3.424, 6.1], [1.739, 2.629, 10.397], [7.025, 1.328, 11.018], [3.724, 2.9, 12.982], [2.07, 6.545, 12.039], [6.456, 7.503, 5.742], [3.841, 1.059, 10.23], [9.665, 4.872, 9.997], [7.07, 8.876, 7.956], [6.414, 7.082, 11.804], [6.502, 5.483, 11.564], [6.398, 5.085, 10.001], [8.781, 3.892, 11.0], [4.565, 1.549, 13.165], [9.484, 10.149, 10.97], [3.097, 2.569, 8.132], [2.08, 8.963, 5.936], [1.762, 10.338, 6.767], [2.645, 7.499, 6.418], [8.332, 1.097, 7.416], [2.472, 10.2, 8.21], [7.482, 9.965, 5.596], [10.321, 6.966, 8.466], [2.698, 9.198, 10.505], [4.007, 6.961, 5.728], [0.433, 5.759, 9.412], [3.484, 0.382, 12.718], [2.395, 1.121, 6.012], [9.358, 10.024, 9.346], [3.975, 3.701, 10.433], [0.201, 0.15, 7.096], [9.241, 6.435, 7.345], [7.943, 5.784, 8.036], [0.276, 2.054, 10.54], [3.154, 8.936, 8.944], [0.323, 0.56, 11.165], [3.189, 2.464, 9.73], [5.884, 4.93, 5.444], [5.63, 4.129, 22.54], [5.632, 7.629, 22.533], [8.158, 0.636, 22.734], [0.356, 7.697, 20.401], [8.155, 7.634, 22.731], [4.374, 0.629, 24.117], [5.553, 0.72, 20.417], [9.623, 4.131, 24.129], [2.904, 7.626, 22.724], [3.494, 7.312, 12.148], [1.329, 8.187, 18.669], [0.383, 0.642, 22.536], [4.343, 5.944, 20.799], [0.951, 5.787, 20.715], [4.375, 4.127, 24.123], [8.19, 2.044, 18.821], [2.945, 9.461, 19.291], [5.663, 2.381, 24.497], [7.967, 5.958, 17.046], [0.379, 4.129, 22.546], [9.624, 7.632, 24.118], [7.875, 5.885, 19.105], [0.185, 3.924, 20.3], [3.224, 2.375, 24.552], [1.612, 9.332, 20.913], [8.748, 1.661, 16.793], [0.415, 9.384, 24.48], [6.925, 0.45, 18.951], [1.792, 9.38, 23.013], [0.381, 7.628, 22.535], [2.908, 0.632, 22.727], [3.225, 9.377, 24.538], [10.208, 7.277, 15.514], [0.155, 0.506, 20.415], [5.282, 4.295, 20.417], [6.083, 2.333, 17.271], [8.474, 5.887, 24.551], [9.627, 0.633, 24.12], [5.634, 0.639, 22.538], [1.788, 2.379, 23.026], [9.282, 7.299, 19.254], [5.663, 9.38, 24.485], [4.268, 9.547, 20.78], [7.04, 5.882, 23.022], [2.792, 2.202, 19.261], [8.155, 4.132, 22.743], [4.27, 2.422, 20.609], [3.225, 5.882, 24.548], [5.228, 7.691, 20.395], [7.042, 9.384, 23.021], [1.524, 2.401, 20.894], [8.228, 9.18, 17.153], [8.061, 9.201, 19.284], [6.804, 2.472, 20.584], [4.372, 7.626, 24.112], [1.787, 5.876, 23.025], [8.476, 9.383, 24.549], [1.256, 7.878, 16.688], [0.414, 5.884, 24.497], [7.039, 2.383, 23.028], [3.999, 7.911, 18.814], [9.509, 2.168, 20.428], [6.784, 9.413, 20.919], [2.927, 8.253, 15.757], [6.941, 5.67, 20.886], [6.729, 7.642, 19.045], [9.421, 0.331, 18.739], [4.17, 0.654, 18.705], [8.476, 2.382, 24.556], [5.663, 5.881, 24.489], [0.415, 2.379, 24.499], [2.904, 4.128, 22.74], [3.636, 4.262, 18.907], [5.939, 5.353, 16.575], [9.865, 8.147, 13.576], [1.24, 3.532, 18.566], [5.128, 9.463, 11.528], [5.47, 7.117, 16.455], [9.544, 9.319, 20.732], [1.618, 0.588, 19.023], [3.1, 2.353, 17.06], [5.071, 7.993, 12.44], [9.336, 10.414, 16.432], [8.996, 4.194, 19.153], [4.884, 1.476, 14.753], [9.412, 9.731, 14.519], [9.804, 4.42, 15.18], [1.028, 7.243, 13.078], [5.077, 9.935, 16.52], [8.772, 5.77, 15.3], [6.151, 4.808, 18.479], [4.642, 8.472, 15.7], [4.193, 4.676, 16.217], [4.755, 1.338, 16.661], [6.892, 4.967, 15.043], [1.696, 5.889, 17.054], [5.33, 8.425, 14.101], [2.66, 4.384, 17.362], [0.587, 9.821, 16.632]]}, "structure_after_r2SCAN": {"cell_angstrom": [10.5, 10.5, 30.0], "elements": "Si Si O O O O O Si O O Si O O O Si O O O Si O O Si Si O O O O Si O O O O Si O Si O Si O Si O O O O O Si O Si Si Si O O Si Si O O O O O O Si O O O O O Si O Si Si O Si O O O O Hf O Hf Hf Hf O O O O O O Hf Hf Hf O O O Hf Hf Hf O O O O O Hf O O O O Hf Hf O O Hf O Hf O O O Hf Hf O O O Hf Hf O O Hf O Hf Hf O Hf O Hf O O O O O O O O O O O O O Nb Nb O O O O O O Ge Nb O O O O O O Nb O Ge O Nb O O O Nb O", "tags": "000111010100000011001001000110110001111011011111100000000101101100010110222122122112112112122112112122221111222212121212121111222122111111112222111111111111111111111111111", "positions_angstrom": [[7.484, 8.54, 6.408], [7.099, 0.85, 6.396], [1.597, 6.34, 6.066], [5.995, 1.495, 12.136], [5.378, 4.896, 12.373], [9.834, 8.65, 11.71], [4.735, 9.194, 9.074], [3.78, 10.238, 11.198], [6.748, 2.186, 5.53], [8.308, 0.29, 11.634], [2.865, 2.581, 6.533], [6.34, 3.605, 7.641], [8.898, 7.745, 6.454], [1.711, 3.65, 6.096], [1.023, 4.974, 6.707], [5.766, 0.5, 7.296], [2.679, 4.926, 12.388], [8.033, 4.746, 11.973], [5.43, 6.338, 6.171], [4.28, 2.982, 5.893], [7.772, 2.644, 10.491], [6.027, 9.98, 8.547], [9.657, 0.68, 8.227], [10.059, 2.934, 11.588], [5.428, 6.012, 7.786], [2.886, 7.628, 8.022], [1.308, 4.886, 8.309], [4.014, 4.064, 12.076], [1.37, 6.301, 10.561], [9.919, 5.189, 6.515], [6.602, 0.403, 9.73], [8.914, 6.637, 13.537], [6.574, 5.019, 8.423], [10.076, 2.051, 9.021], [5.82, 3.424, 6.1], [1.807, 2.579, 10.384], [7.134, 1.226, 11.008], [3.996, 2.864, 13.144], [2.312, 6.421, 11.881], [6.456, 7.503, 5.742], [3.911, 1.0, 10.167], [9.671, 4.818, 9.943], [7.07, 8.876, 7.956], [6.624, 7.021, 11.519], [6.632, 5.405, 11.501], [6.434, 4.907, 9.984], [8.859, 3.798, 10.955], [4.716, 1.424, 13.157], [9.582, 10.051, 10.949], [3.097, 2.569, 8.132], [2.08, 8.963, 5.936], [1.762, 10.338, 6.767], [2.645, 7.499, 6.418], [8.332, 1.097, 7.416], [2.472, 10.2, 8.21], [7.482, 9.965, 5.596], [10.321, 6.966, 8.466], [2.709, 9.187, 10.511], [4.007, 6.961, 5.728], [0.422, 5.729, 9.395], [3.519, 0.403, 12.656], [2.395, 1.121, 6.012], [9.398, 9.995, 9.324], [4.086, 3.58, 10.512], [0.201, 0.15, 7.096], [9.241, 6.435, 7.345], [7.943, 5.784, 8.036], [0.343, 2.006, 10.516], [3.154, 8.936, 8.944], [0.389, 0.508, 11.121], [3.259, 2.419, 9.728], [5.884, 4.93, 5.444], [6.355, 3.374, 22.376], [6.357, 6.875, 22.369], [8.882, -0.119, 22.57], [1.061, 6.949, 20.228], [8.88, 6.879, 22.567], [5.098, -0.126, 23.953], [6.239, -0.012, 20.252], [10.348, 3.377, 23.965], [3.628, 6.872, 22.56], [3.77, 7.064, 11.588], [2.0, 7.469, 18.488], [1.108, -0.112, 22.372], [5.041, 5.23, 20.676], [1.668, 5.05, 20.567], [5.1, 3.373, 23.958], [8.905, 1.372, 18.811], [3.65, 8.718, 19.086], [6.388, 1.627, 24.333], [8.643, 5.218, 16.836], [1.104, 3.375, 22.382], [10.348, 6.878, 23.954], [8.561, 5.152, 18.898], [0.881, 3.198, 20.186], [3.949, 1.62, 24.388], [2.338, 8.569, 20.735], [9.451, 1.121, 16.807], [1.14, 8.629, 24.316], [7.627, -0.249, 18.825], [2.517, 8.625, 22.849], [1.106, 6.874, 22.371], [3.632, -0.122, 22.562], [3.95, 8.623, 24.374], [10.691, 6.766, 15.307], [0.885, -0.248, 20.273], [5.961, 3.597, 20.254], [6.682, 1.669, 17.062], [9.199, 5.133, 24.386], [10.352, -0.121, 23.956], [6.359, -0.115, 22.374], [2.512, 1.625, 22.862], [9.984, 6.55, 19.08], [6.388, 8.626, 24.32], [4.967, 8.827, 20.581], [7.764, 5.127, 22.858], [3.472, 1.501, 19.105], [8.88, 3.378, 22.579], [4.994, 1.693, 20.414], [3.95, 5.128, 24.384], [5.943, 6.963, 20.234], [7.767, 8.629, 22.857], [2.244, 1.673, 20.744], [8.898, 8.548, 17.032], [8.758, 8.471, 19.138], [7.523, 1.735, 20.479], [5.097, 6.872, 23.948], [2.512, 5.122, 22.861], [9.201, 8.628, 24.385], [1.782, 7.187, 16.518], [1.139, 5.13, 24.332], [7.764, 1.629, 22.864], [4.708, 7.155, 18.654], [10.245, 1.424, 20.357], [7.482, 8.659, 20.755], [3.516, 7.584, 15.762], [7.644, 4.943, 20.703], [7.434, 6.915, 18.868], [10.127, -0.378, 18.628], [4.846, -0.053, 18.507], [9.2, 1.627, 24.392], [6.388, 5.126, 24.325], [1.14, 1.624, 24.335], [3.629, 3.374, 22.576], [4.268, 3.591, 18.808], [6.58, 4.727, 16.393], [10.217, 7.909, 13.441], [1.887, 2.832, 18.449], [5.167, 9.431, 11.548], [6.173, 6.521, 16.186], [10.26, 8.566, 20.575], [2.322, -0.137, 18.874], [3.69, 1.726, 16.946], [5.226, 7.827, 12.175], [10.0, 9.862, 16.434], [9.672, 3.461, 19.075], [5.187, 1.056, 14.646], [9.878, 9.402, 14.479], [10.355, 4.011, 14.619], [1.489, 7.288, 12.979], [5.731, 9.322, 16.26], [9.309, 5.292, 15.002], [6.807, 4.128, 18.304], [5.208, 7.835, 15.548], [4.823, 4.069, 16.147], [5.34, 0.691, 16.52], [7.451, 4.38, 14.823], [2.226, 5.174, 16.856], [5.561, 7.897, 13.86], [3.28, 3.733, 17.256], [1.227, 9.166, 16.486]]}, "run_times": ["melt and quench of 2 cells with the learned potential PET-MAD, 64 runs (171 atoms): 3,231 to 6,951 s each on 4 vCPUs (AMD EPYC).", "r²SCAN relaxation, 127 runs (171 atoms): 97 to 907 s each on 16 vCPUs (AMD EPYC, Intel Xeon).", "HSE06 single point, 4 runs (171 atoms): 388 to 1,281 s each on 16 vCPUs (AMD EPYC, Intel Xeon)."]}